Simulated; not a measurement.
{"formula": "Cu2HfTe2S", "space_group": "C2/m", "property": "point defect", "of": {"defect": "Mg on Cu's site", "site": ["Cu", "4i", 0.0536, 0, 0.1445]}, "method": {"name": "r²SCAN supercell at one k-point, searched from several starting structures in PBEsol, corrected for its size, and set against HSE06's band edges", "program": "VASP 6.6.1, with our DFT code for the band edges and the permittivity, and pydefect 0.10.1 for the correction", "known_error": "Twenty donors' levels were 0.15 eV from measured ones on average, but the seven deeper than 0.1 eV were 0.4 off and the worst 1.4; formation energies were 0.5 eV off for Schottky and Frenkel pairs, nearly all in halides, and a like calculation of neutral oxygen vacancies was 0.8 eV off; those tests had no host whose gap r²SCAN closes."}, "notes": ["The remaining notes are on the crystal's structure and ground state.", "r²SCAN puts Cu's and Ag's filled d levels too high, so such a compound's gap is typically 0.6 to 1.1 eV too narrow, and can close."], "caution": "Some of these results are doubtful; see the notes after them.", "values": {"host_band_gap_eV": 0.4, "stable_charges": [1, 0], "transition_levels": [{"charges": "+1/0", "above_valence_band_eV": 0.38, "below_conduction_band_eV": 0.03, "kind": "shallow donor"}], "formation_energy_with_fermi_level_at_valence_band_top_eV": {"+1": 0.67, "0": 1.04}, "formation_energy_with_fermi_level_in_mid_gap_eV": 0.87, "growth_for_these_energies": {"favours_the_defect": "most", "chemical_potentials_from_elements_at_0_K_eV": {"Mg": -1.99, "Cu": 0.0}, "in_equilibrium_with": ["the phases into which the crystal would decompose, in its place", "elemental Cu", "solid Cu₇Te₄ from OQMD", "solid HfS₂ from the Materials Project", "solid Cu₂HfTe₃ from the Materials Project", "solid MgS from the Materials Project"]}}, "structure": {"cell": {"a": 20.422, "b": 3.977, "c": 7.238, "beta": 103.85}, "sites": [["Cu", "4i", 0.0536, 0, 0.1445], ["Cu", "4i", 0.2872, 0, 0.5806], ["Hf", "4i", 0.3565, 0, 0.9692], ["Te", "4i", 0.0689, 0, 0.7899], ["Te", "4i", 0.2511, 0, 0.2164], ["S", "4i", 0.403, 0, 0.6972]], "relaxed_in": "r²SCAN", "starting_structure": "a calculated one from the Open Quantum Materials Database"}, "ground_state": {"method": "r²SCAN", "program": "our DFT code", "energy_above_hull_meV_per_atom": 53, "magnetic_order": "none"}, "notes_on_the_results": {"notes": ["Charges from +1 to −1 were calculated, in a supercell of 48 atoms whose images lie 10.8 Å apart. There, at one mean-value k-point, away from Γ, VASP relaxed eleven defect structures with PBEsol, and then, with r²SCAN, the best at each charge that the defect held. A relaxation stops, often at its first step in the second functional, once it is predicted to gain under 4 meV more in the first or 8 meV in the second, and that gain is counted. One that runs out of steps may have up to 50 meV left. The size correction (after Kumagai and Oba) uses a static permittivity of 10 to 26 by axis, from our DFT code's perturbation theory with r²SCAN. That functional gives this crystal a direct gap of only 0.38 eV, so the permittivity is a rough one, from a coarse k-mesh that avoids the points of high symmetry. Of two sites it is on the one that is lowest at a charge of +1, by 0.44 eV in PBEsol. Its other charges were started only there, and on another site its levels may differ.", "Aligned by the mean electrostatic potential, HSE06's valence-band top lies 0.30 eV below r²SCAN's, and its conduction-band bottom 0.04 eV above r²SCAN's, whose gap is 0.06 eV with the supercell's settings. Spin–orbit coupling is left out, and may narrow that gap by up to a few tenths of an eV. Unless it is said below, a deep level stays put while those edges move, so its depth changes by that edge's shift.", "The level (+1/0) is shallow: no deeper state of its electron was found by a search that began in PBEsol, and a hydrogen-like model with a calculated band mass of 0.41 free-electron masses binds it by roughly 0.027 eV.", "At a charge of +1, it has 2 S at 2.43 Å, 2 Te at 2.70 to 2.92 Å and 1 Cu at 2.92 Å, where Cu had 2 S at 2.36 Å, 1 Cu at 2.64 Å and 2 Te at 2.66 Å, and lies 0.5 Å off the site.", "These energies put the crystal 53 meV per atom above its competing phases of other formulas, so it is taken as level with them, which narrows the chemical potentials' range or fixes them.", "At a charge of −1 the extra electrons spread widely from each of the search's usual starting structures that settled in PBEsol, whose conduction band lies too low. So four distorted starting structures were relaxed again at a k-point where that band lies 0.09 eV higher. None gave a settled structure with those electrons localised in the gap. A DX centre isn't ruled out.", "No growth is in equilibrium with so unstable a crystal. Its own atoms' chemical potentials are on average 0.05 eV higher than those that are used, and one element's may be many times that, which would shift the formation energies, but not the levels.", "With so narrow a gap in r²SCAN the bands are far from parabolic, so the band mass is rough, and so is a shallow level's depth. Only the nearest neighbours are listed, so longer bonds may be left out."]}, "run_times": {"this_property": ["Our DFT code, r²SCAN single point, 2 runs (12 atoms): 11 s (36 k-points) and 32 s (150 k-points) on 4 vCPUs (Intel Xeon).", "Our DFT code, r²SCAN single point with band energies, 2 runs (12 atoms, 96 k-points): 9 s (bands at 31 k-points) and 17 s (bands at 138 k-points) on 16 vCPUs (Intel Xeon).", "Our DFT code, r²SCAN single point with band energies, 4 runs (12 atoms): from 24 s (96 k-points, bands at 13 k-points) to 30 s (96 k-points, bands at 26 k-points) on 4 vCPUs (Intel Xeon), summing to 1.8 min.", "Our DFT code, HSE06 single point with band energies, 3 runs (12 atoms, 80 k-points): from 5.5 min (bands at 2 k-points) to 8.9 min (bands at 10 k-points) on 16 vCPUs (Intel Xeon), summing to 21 min.", "Our DFT code, HSE06 single point (12 atoms, 80 k-points): 3.6 min on 16 vCPUs (Intel Xeon).", "Our DFT code, r²SCAN DFPT permittivity and Born charges with their ground state (12 atoms, 36 k-points): 6.4 min on 16 vCPUs (Intel Xeon).", "Our DFT code, r²SCAN DFPT Γ-point phonons with their ground state (12 atoms, 36 k-points): 25 min on 16 vCPUs (Intel Xeon).", "pydefect, finite-size charge corrections, 10 runs: 3 s each on 4 vCPUs (AMD EPYC), summing to 30 s.", "Its runs, timed or not, include those on the perfect crystal, and any on an element, but not those behind its hull of competing phases."]}}